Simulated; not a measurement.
{"material": "amorphous SiO₂/largely crystalline HfO₂ with an oxide layer of 50% Dy and 50% Sr", "family": "dipole layers between amorphous silica and largely crystalline hafnia", "design": {"dopant": "Dy", "codopant": "Sr", "share": 50}, "added_cations_1e14_per_cm2": {"Dy": 3.63, "Sr": 3.63}, "method": "Learned potentials made this structure. NEP89 quenched the two films, and PET-MAD relaxed them, and then, with every mass set to 25 u, melted the middle of the stack at 5000 K, held it at 3200 K for 4.5 ps, cooled it to 1400 K in 9 ps and then to 100 K, and relaxed it. r²SCAN in our DFT code at 500 eV (PAW, Γ point, dipole correction) then relaxed it for up to 12 steps, towards 0.12 eV/Å. Atoms tagged 0 stayed where the potentials put them, and those tagged 2 moved as one body. The undoped stacks' and crystalline oxides' values were calculated beforehand in our DFT code, with the same PAW files. A threshold shift is the vacuum step of a blank, which is the same stack with a layer of HfO₂, less this stack's. The learned potential is poor for open 4f shells, so it melted Y in place of Dy, and only the DFT relaxation tells the two apart. There Dy is trivalent, with its 4f electrons held in the core, so their levels are left out of the gap.", "check_against_measurements": "This method missed its check: for six elements, differences between mean shifts were 0.32 V off, where 0.25 was allowed and predicting no change gives 0.44. That supports a large change's direction, and not its size. The other quantities are unchecked. Measured with Dy alone, in other stacks: about −0.25 V from a 1 nm cap, of which an unknown share reached the interface (Van Elshocht et al., Journal of Vacuum Science and Technology B 27, 209, 2009). Measured with Sr alone, in other stacks: the most negative of five caps of unknown dose (Kirsch et al., Applied Physics Letters, 2008), whose shifts were 0.25 to 0.6 V in size (Sivasubramani et al., VLSI Symposium 2007).", "limits": "There is no silicon channel, gate metal or fixed charge, and the layer was put at the interface by hand. The potentials have no explicit long-range electrostatics. PET-MAD's energies favour large dipoles more than r²SCAN's do, so it probably exaggerates differences between layers. The slab's free faces can set its gap. The melt's height is fixed by an assumed volume for each oxide, which the added thickness mostly repeats.", "note": "This is one small glass. Its step scatters from glass to glass by 0.6 to 1.2 V, depending on the layer, so only the mean of many is a prediction. A state's shares are as our DFT code divides it among the atoms, and another division would give other shares.", "caution": "Some of these results are doubtful; see the notes after them.", "zero_of_the_shifts": "The blank only adds HfO₂ to HfO₂, which should shift nothing, yet its vacuum step lies 0.26 ± 0.05 V from that of the stack with no layer, for an unknown cause. So the zero of these shifts is unsure by about that much, and those from the blank were mostly more negative than the measured ones.", "threshold_shift_of_all_cells_V": {"mean": -0.905, "standard_error": 0.085, "cells": 127, "mean_from_the_stack_with_no_layer": -0.65}, "r2SCAN": {"vacuum_step_hafnia_less_silica_eV": -0.791, "slab_gap_eV": 4.298, "highest_filled_state_shares": {"Si": 0.03, "O": 0.94, "Hf": 0.01, "Sr": 0.02, "Dy": 0.01}, "lowest_empty_state_shares": {"Si": 0.05, "O": 0.57, "Hf": 0.21, "Sr": 0.09, "Dy": 0.07}, "threshold_shift_V": -0.825, "largest_force_left_eV_per_angstrom": 0.116, "dopants": {"Dy": {"effective_coordination_number": 4.59, "oxygen_bond_angstrom": 2.228, "share_of_its_oxygens_on_Si": 0.67, "share_of_its_oxygens_on_Hf": 0.43}, "Sr": {"effective_coordination_number": 5.59, "oxygen_bond_angstrom": 2.569, "share_of_its_oxygens_on_Si": 0.41, "share_of_its_oxygens_on_Hf": 0.68}}, "Si_O_Si_bridges": 41, "oxygens_on_one_Si": 14, "O_O_bonds": 0}, "structure_from_the_learned_potentials": {"cell_angstrom": [10.5, 10.5, 29.0], "elements": "Si O Si O O O O O O Si O O O O Si Si O Si O Si O O O O Si O Si Si O O Si O O Si Si Si O O O Si O Si O O O Si Si Si Si O O O O O O O O O O O Si Si O O Si O O Si O O O O Hf O O O O O O O O O O O Hf Hf Hf O Hf O O O O O Hf Hf O O Hf O Hf O O O Hf O O O O Hf Hf O O Hf O O O O Hf Hf O O Hf Hf O O Hf O O Hf O O O Hf Hf O O O Hf O Hf O Hf O O O Sr Sr Dy O O Sr O O Dy O O Sr Dy O O Dy", "tags": "111010101100101011100001100001100000100110101101111001101110001000011100111121222112111212221112212122221211222122212111211211122111122112212222111111111111111111", "positions_angstrom": [[3.672, 10.053, 15.626], [10.397, 0.862, 10.147], [2.862, 8.846, 11.674], [9.895, 1.526, 6.122], [4.439, 5.33, 11.423], [2.95, 8.216, 5.4], [4.176, 8.75, 12.531], [3.954, 6.67, 8.825], [6.345, 6.072, 14.634], [7.455, 3.617, 11.856], [7.539, 0.433, 5.354], [5.524, 9.154, 5.325], [10.214, 6.405, 11.568], [8.316, 4.594, 7.766], [7.077, 7.956, 9.746], [4.426, 3.384, 8.648], [3.369, 3.108, 12.549], [7.148, 4.922, 8.847], [1.796, 2.58, 10.468], [0.412, 2.685, 6.665], [1.203, 8.597, 7.311], [1.874, 0.763, 8.29], [1.94, 2.366, 6.249], [5.527, 8.275, 9.99], [9.52, 7.834, 11.148], [10.326, 4.081, 6.1], [7.068, 9.426, 5.795], [8.041, 10.284, 8.395], [0.317, 2.795, 8.294], [2.098, 7.364, 11.771], [1.792, 3.173, 11.975], [9.375, 7.399, 7.346], [2.1, 6.208, 6.894], [9.219, 7.242, 5.728], [4.06, 9.236, 6.055], [2.875, 1.327, 7.1], [0.696, 2.588, 12.962], [3.12, 4.274, 8.32], [8.546, 5.795, 5.403], [7.343, 4.781, 14.585], [4.57, 8.67, 15.714], [1.636, 7.568, 6.122], [7.892, 7.482, 11.095], [5.764, 4.244, 8.295], [7.428, 4.339, 10.367], [4.548, 3.777, 11.538], [8.265, 1.59, 6.231], [4.164, 8.258, 9.082], [1.292, 6.146, 11.132], [4.534, 2.913, 10.178], [7.69, 9.52, 9.769], [0.289, 7.352, 5.195], [3.415, 0.221, 6.056], [7.949, 4.739, 12.984], [3.09, 9.002, 10.031], [9.588, 9.929, 8.059], [8.666, 5.066, 15.446], [5.889, 3.306, 12.356], [8.289, 2.288, 12.003], [7.849, 1.303, 7.809], [10.303, 8.498, 8.109], [2.657, 5.803, 8.369], [1.526, 5.933, 9.548], [7.112, 9.356, 7.427], [8.732, 4.411, 6.222], [4.313, 8.902, 7.606], [8.168, 8.371, 5.194], [0.956, 1.697, 9.325], [1.76, 9.878, 12.304], [10.213, 8.087, 9.69], [4.19, 2.051, 7.745], [7.878, 3.098, 5.729], [4.415, 9.759, 18.656], [7.767, 8.325, 19.946], [6.243, 3.357, 17.983], [9.26, 0.76, 17.991], [0.814, 4.251, 23.805], [6.736, 3.315, 14.95], [4.316, 4.252, 23.805], [0.815, 9.5, 23.806], [9.567, 1.842, 21.796], [2.624, 8.358, 18.221], [4.246, 0.645, 20.108], [7.816, 9.499, 23.805], [7.945, 9.758, 18.471], [4.547, 4.563, 18.05], [6.076, 7.189, 19.712], [4.317, 9.5, 23.805], [2.732, 6.985, 19.641], [6.066, 9.817, 21.986], [6.064, 1.844, 21.796], [9.567, 9.817, 21.985], [7.764, 9.398, 16.454], [1.014, 4.775, 15.855], [0.714, 4.283, 17.741], [2.565, 8.35, 23.376], [4.312, 7.06, 23.743], [4.162, 3.087, 19.403], [9.567, 3.1, 23.378], [2.547, 5.469, 18.186], [4.316, 5.685, 22.275], [7.818, 4.25, 23.806], [7.818, 7.058, 23.746], [4.317, 1.81, 23.752], [9.515, 7.145, 19.646], [2.566, 4.569, 21.987], [5.987, 8.539, 18.182], [9.609, 5.752, 18.187], [9.567, 4.564, 21.983], [6.066, 3.1, 23.379], [9.567, 8.349, 23.377], [7.87, 0.658, 20.159], [0.816, 7.058, 23.75], [4.318, 0.438, 22.28], [2.56, 7.096, 21.792], [4.44, 5.776, 20.004], [0.817, 1.809, 23.751], [1.739, 2.508, 17.782], [7.902, 4.549, 18.422], [0.686, 9.125, 13.855], [2.568, 1.847, 21.797], [0.664, 3.472, 19.879], [9.533, 1.992, 19.597], [2.566, 3.102, 23.38], [9.801, 8.686, 18.492], [0.854, 6.428, 20.169], [2.254, 2.291, 19.703], [6.067, 4.567, 21.987], [6.067, 7.093, 21.794], [6.044, 2.0, 19.597], [7.772, 5.817, 20.084], [6.124, 0.536, 18.268], [7.84, 3.172, 19.895], [7.817, 0.435, 22.278], [0.816, 5.687, 22.276], [9.392, 3.261, 17.812], [2.156, 9.476, 15.245], [7.816, 1.808, 23.748], [0.818, 0.437, 22.279], [0.859, 0.788, 20.014], [7.818, 5.684, 22.276], [9.569, 7.092, 21.794], [6.066, 8.35, 23.376], [2.567, 9.821, 21.988], [6.205, 5.961, 17.907], [7.091, 6.579, 8.869], [0.968, 10.209, 17.572], [5.663, 7.024, 12.443], [9.905, 0.922, 12.191], [4.295, 0.797, 14.818], [9.73, 8.982, 12.232], [2.504, 6.86, 16.008], [10.019, 0.114, 14.372], [3.43, 0.142, 17.154], [10.388, 5.198, 14.114], [1.508, 4.802, 12.029], [0.557, 7.222, 14.433], [8.303, 1.279, 15.804], [6.446, 7.741, 16.204], [4.358, 8.302, 20.097], [4.106, 4.328, 16.161], [4.612, 2.879, 14.652]]}, "structure_after_r2SCAN": {"cell_angstrom": [10.5, 10.5, 29.0], "elements": "Si O Si O O O O O O Si O O O O Si Si O Si O Si O O O O Si O Si Si O O Si O O Si Si Si O O O Si O Si O O O Si Si Si Si O O O O O O O O O O O Si Si O O Si O O Si O O O O Hf O O O O O O O O O O O Hf Hf Hf O Hf O O O O O Hf Hf O O Hf O Hf O O O Hf O O O O Hf Hf O O Hf O O O O Hf Hf O O Hf Hf O O Hf O O Hf O O O Hf Hf O O O Hf O Hf O Hf O O O Sr Sr Dy O O Sr O O Dy O O Sr Dy O O Dy", "tags": "111010101100101011100001100001100000100110101101111001101110001000011100111121222112111212221112212122221211222122212111211211122111122112212222111111111111111111", "positions_angstrom": [[4.122, 9.398, 15.167], [10.46, 0.816, 10.141], [2.8, 8.894, 11.554], [9.895, 1.526, 6.122], [4.503, 5.296, 11.467], [2.95, 8.216, 5.4], [4.13, 8.816, 12.362], [3.954, 6.67, 8.825], [6.332, 5.454, 14.311], [7.584, 3.344, 11.71], [7.539, 0.433, 5.354], [5.524, 9.154, 5.325], [10.187, 6.274, 11.486], [8.316, 4.594, 7.766], [7.056, 7.937, 9.766], [4.426, 3.384, 8.648], [3.437, 3.022, 12.503], [7.156, 4.896, 8.852], [1.838, 2.581, 10.426], [0.412, 2.685, 6.665], [1.203, 8.597, 7.311], [1.874, 0.763, 8.29], [1.94, 2.366, 6.249], [5.509, 8.288, 9.981], [9.499, 7.72, 11.117], [10.326, 4.081, 6.1], [7.068, 9.426, 5.795], [8.041, 10.284, 8.395], [0.317, 2.795, 8.294], [1.984, 7.416, 11.786], [1.858, 3.142, 11.939], [9.375, 7.399, 7.346], [2.1, 6.208, 6.894], [9.219, 7.242, 5.728], [4.06, 9.236, 6.055], [2.875, 1.327, 7.1], [0.703, 2.583, 12.883], [3.12, 4.274, 8.32], [8.546, 5.795, 5.403], [7.457, 4.294, 14.404], [5.049, 8.01, 15.105], [1.636, 7.568, 6.122], [7.861, 7.443, 11.115], [5.764, 4.244, 8.295], [7.5, 4.231, 10.318], [4.627, 3.746, 11.534], [8.265, 1.59, 6.231], [4.163, 8.25, 9.065], [1.288, 6.115, 11.13], [4.565, 2.903, 10.164], [7.696, 9.488, 9.758], [0.289, 7.352, 5.195], [3.415, 0.221, 6.056], [8.266, 4.29, 12.908], [3.005, 8.971, 9.923], [9.588, 9.929, 8.059], [8.616, 4.839, 15.416], [5.993, 3.184, 12.264], [8.295, 1.938, 11.728], [7.849, 1.303, 7.809], [10.303, 8.498, 8.109], [2.657, 5.803, 8.369], [1.542, 5.939, 9.55], [7.112, 9.356, 7.427], [8.732, 4.411, 6.222], [4.313, 8.902, 7.606], [8.168, 8.371, 5.194], [0.968, 1.695, 9.317], [1.7, 9.912, 12.183], [10.195, 8.054, 9.678], [4.19, 2.051, 7.745], [7.878, 3.098, 5.729], [4.845, 9.077, 18.3], [8.185, 7.628, 19.586], [6.655, 2.673, 17.628], [9.688, 0.085, 17.69], [1.251, 3.552, 23.446], [7.04, 2.761, 14.718], [4.752, 3.553, 23.446], [1.252, 8.802, 23.446], [10.004, 1.143, 21.436], [3.052, 7.693, 17.863], [4.702, -0.033, 19.741], [8.252, 8.8, 23.445], [8.413, 9.049, 18.142], [4.952, 3.88, 17.739], [6.489, 6.504, 19.363], [4.754, 8.801, 23.446], [3.15, 6.315, 19.29], [6.503, 9.118, 21.626], [6.501, 1.145, 21.437], [10.004, 9.118, 21.625], [8.215, 8.672, 16.143], [1.251, 4.287, 15.559], [1.135, 3.6, 17.413], [3.002, 7.651, 23.017], [4.749, 6.361, 23.384], [4.586, 2.403, 19.074], [10.003, 2.401, 23.019], [2.946, 4.808, 17.851], [4.753, 4.986, 21.916], [8.255, 3.552, 23.447], [8.255, 6.36, 23.386], [4.754, 1.111, 23.393], [9.953, 6.455, 19.307], [3.002, 3.87, 21.628], [6.38, 7.854, 17.817], [10.059, 5.058, 17.875], [10.003, 3.865, 21.624], [6.503, 2.401, 23.02], [10.003, 7.65, 23.017], [8.288, -0.027, 19.813], [1.253, 6.359, 23.39], [4.754, -0.261, 21.92], [2.997, 6.397, 21.432], [4.852, 5.094, 19.652], [1.253, 1.11, 23.392], [2.166, 1.824, 17.435], [8.319, 3.902, 18.02], [0.829, 8.779, 13.73], [3.004, 1.148, 21.438], [1.081, 2.806, 19.52], [9.944, 1.328, 19.26], [3.003, 2.403, 23.021], [10.27, 8.014, 18.18], [1.287, 5.742, 19.82], [2.672, 1.623, 19.376], [6.504, 3.869, 21.628], [6.504, 6.394, 21.434], [6.483, 1.314, 19.238], [8.193, 5.132, 19.711], [6.595, -0.129, 17.882], [8.272, 2.5, 19.504], [8.254, -0.264, 21.919], [1.252, 4.988, 21.916], [9.799, 2.591, 17.404], [2.555, 8.893, 14.856], [8.253, 1.11, 23.388], [1.254, -0.262, 21.92], [1.302, 0.115, 19.662], [8.255, 4.985, 21.917], [10.006, 6.394, 21.434], [6.503, 7.651, 23.016], [3.004, 9.122, 21.629], [6.586, 5.286, 17.567], [7.077, 6.55, 8.9], [1.396, 9.626, 17.208], [5.574, 7.076, 12.564], [10.071, 0.738, 12.195], [4.724, 0.214, 14.451], [9.767, 8.821, 12.234], [2.777, 6.297, 15.697], [10.325, -0.195, 14.385], [3.934, -0.606, 16.733], [10.44, 4.874, 14.026], [1.611, 4.782, 12.008], [0.617, 6.877, 14.351], [8.406, 0.722, 15.738], [6.909, 7.0, 15.909], [4.782, 7.628, 19.752], [4.411, 3.631, 15.89], [4.918, 2.31, 14.329]]}, "notes_on_the_results": {"known_limit": "Where our DFT code holds a lanthanide's 4f shell in the core, it uses pslibrary's PAW files with an added f projector. That projector was set by agreement with VASP, so a repeat in VASP isn't wholly independent. "}, "run_times": ["melt and quench of 2 cells with the learned potential PET-MAD, 64 runs (162 atoms): 2,756 to 5,917 s each on 4 vCPUs (AMD EPYC, Intel Xeon).", "r²SCAN relaxation in our DFT code, 128 runs (162 atoms): 117 to 657 s each on 16 vCPUs (AMD EPYC, Intel Xeon).", "HSE06 single point in our DFT code, 3 runs (162 atoms): 577 to 1,061 s each on 16 vCPUs (AMD EPYC, Intel Xeon)."]}